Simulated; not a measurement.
{"formula": "La2Hf2O5Se2", "space_group": "I4/mmm", "property": "infrared spectrum", "method": {"name": "r²SCAN, from the harmonic vibrations at Γ and the Born charges", "program": "dft", "known_error": "In our tests of r²SCAN on 200 measured infrared and Raman lines of 41 crystals, half of the frequencies were within 1.6% and nine in ten within 7%, soft ones worst, but no intensity was compared with a measurement."}, "notes": ["By symmetry, the optical modes are 4A1g + B1g + 5Eg, seen in Raman spectra alone; 4A2u + 5Eu, seen in infrared spectra alone; and B2u, seen in neither.", "Only a few kinds of bond are examined in naming a mode's motion, so it may also stretch others.", "The lines are at their harmonic, transverse frequencies. Stability away from Γ wasn't calculated. Intensities are areas, averaged over directions and for a mole of the formula as it's written. A relative one has the largest as 100, and is null where symmetry forbids the line. Brackets give the direction of the field that is absorbed. Only the main shares of the kinetic energy are given.", "The values leave out spin–orbit coupling.", "The remaining notes are on the crystal's structure and ground state.", "The gap in r²SCAN is typically 20 to 30% too narrow, by our tests.", "With spin–orbit coupling a gap in r²SCAN is usually too narrow, so it needn't be nearer the real one than the gap without."], "caution": "Some of these results are doubtful; see the notes after them.", "structure": {"cell": {"a": 4.061, "c": 24.788}, "sites": [["La", "4e", 0, 0, 0.3361], ["Hf", "4e", 0, 0, 0.0779], ["O", "2a", 0, 0, 0], ["O", "8g", 0, 0.5, 0.0983], ["Se", "4e", 0, 0, 0.2037]], "relaxed_in": "r²SCAN", "starting_structure": "a calculated one from the Open Quantum Materials Database"}, "values": {"infrared_active_lines": 9, "strongest_line_cm-1": 261, "its_intensity_km_per_mol": 3547, "total_intensity_km_per_mol": 12050, "highest_polar_longitudinal_frequency_cm-1": 961, "lines": [{"frequency_cm-1": 45, "symmetry": "Eg", "relative_intensity": null, "raman_active": true, "kinetic_energy": "Hf 44%, La 35%"}, {"frequency_cm-1": 101, "symmetry": "Eu (⊥ c)", "relative_intensity": 0, "raman_active": false, "kinetic_energy": "Hf 45%, Se 28%, La 22%"}, {"frequency_cm-1": 103, "symmetry": "A1g", "relative_intensity": null, "raman_active": true, "kinetic_energy": "La 68%, Se 22%"}, {"frequency_cm-1": 111, "symmetry": "Eg", "relative_intensity": null, "raman_active": true, "kinetic_energy": "Hf 45%, La 30%, Se 22%"}, {"frequency_cm-1": 116, "symmetry": "A2u (∥ c)", "relative_intensity": 3, "raman_active": false, "kinetic_energy": "Se 47%, Hf 45%"}, {"frequency_cm-1": 165, "symmetry": "Eu (⊥ c)", "relative_intensity": 21, "raman_active": false, "kinetic_energy": "Se 54%, La 45%"}, {"frequency_cm-1": 167, "symmetry": "A2u (∥ c)", "relative_intensity": 9, "raman_active": false, "kinetic_energy": "La 60%, Se 33%"}, {"frequency_cm-1": 172, "symmetry": "Eg", "relative_intensity": null, "raman_active": true, "kinetic_energy": "Se 65%, La 34%"}, {"frequency_cm-1": 174, "symmetry": "A1g", "relative_intensity": null, "raman_active": true, "kinetic_energy": "Se 78%, La 20%"}, {"frequency_cm-1": 199, "symmetry": "Eu (⊥ c)", "relative_intensity": 0, "raman_active": false, "kinetic_energy": "O 96%"}, {"frequency_cm-1": 220, "symmetry": "A1g", "relative_intensity": null, "raman_active": true, "kinetic_energy": "Hf 84%"}, {"frequency_cm-1": 259, "symmetry": "Eg", "relative_intensity": null, "raman_active": true, "kinetic_energy": "O 91%"}, {"frequency_cm-1": 261, "symmetry": "Eu (⊥ c)", "relative_intensity": 100, "raman_active": false, "kinetic_energy": "O 90%"}, {"frequency_cm-1": 293, "symmetry": "B2u", "relative_intensity": null, "raman_active": false, "kinetic_energy": "O 100%"}, {"frequency_cm-1": 298, "symmetry": "B1g", "relative_intensity": null, "raman_active": true, "kinetic_energy": "O 100%"}, {"frequency_cm-1": 391, "symmetry": "A2u (∥ c)", "relative_intensity": 42, "raman_active": false, "kinetic_energy": "O 91%"}, {"frequency_cm-1": 477, "symmetry": "A1g", "relative_intensity": null, "raman_active": true, "kinetic_energy": "O 87%"}, {"frequency_cm-1": 502, "symmetry": "Eu (⊥ c)", "relative_intensity": 77, "raman_active": false, "kinetic_energy": "O 99%", "motion": "stretches Hf–O"}, {"frequency_cm-1": 503, "symmetry": "Eg", "relative_intensity": null, "raman_active": true, "kinetic_energy": "O 99%", "motion": "stretches Hf–O"}, {"frequency_cm-1": 863, "symmetry": "A2u (∥ c)", "relative_intensity": 88, "raman_active": false, "kinetic_energy": "O 97%", "motion": "stretches Hf–O"}]}, "ground_state": {"method": "r²SCAN", "program": "dft", "energy_above_hull_meV_per_atom": 15, "magnetic_order": "none"}, "notes_on_the_results": {"notes": ["The second strongest line, at 863 cm⁻¹, is 88% as strong as the strongest, so a small error could make them change places.", "The Born charges, as means over directions and each element's atoms, are 3.83 for La, 5.61 for Hf, −2.85 for O and −2.32 for Se. A line's dipole needn't follow from the mean Born charges, since their principal values run from 2.96 to 4.27 for La and from −7.39 to −0.89 for O."]}, "run_times": {"this_property": ["r²SCAN DFPT Γ-point phonons, permittivity and Born charges with their ground state (11 atoms, 100 k-points, further k-points of its own for the field's response): 48 s on 16 vCPUs (Intel Xeon)."]}}